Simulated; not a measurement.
{"formula": "Nd2CuO4", "space_group": "I4/mmm", "property": "Bader charges", "method": {"name": "r²SCAN+U (U = 3 eV on Cu), with Bader's analysis of the density", "program": "our DFT code", "known_error": "In our tests on ten compounds of lanthanides with 4f in the core, our DFT code's charge on the lanthanide was 0.03 to 0.08 e higher than VASP's, and no other element's differed by more."}, "notes": ["Sites are numbered by element in the order of the structure's list, and are given only where an element's atoms differ by 0.05 e or more.", "A Bader charge is not an oxidation state: in a salt it's usually smaller, and in an alloy it also counts how the atoms share the space.", "Our own script averages the atoms' charges, and gives any maximum of the density on a bond between two like atoms of a non-metal or metalloid to those atoms.", "The remaining notes are on the crystal's structure and ground state.", "Nd is calculated as trivalent, with its 4f electrons held in the core, so their moment and levels are left out. Its PAW file is pslibrary's, regenerated with an added f projector that was set by agreement with VASP.", "In our tests on ten oxides and oxychlorides of divalent Cu, the gap in r²SCAN with a U missed measured ones by 0.4 eV on average, and was from 1.0 too narrow to 0.4 too wide.", "r²SCAN+U can choose the wrong magnetic order, or give one to a crystal that really has none."], "caution": "The crystal's structure or ground state is in some doubt; see the notes after the results.", "values": {"mean_charges_e": {"Nd": 2.18, "Cu": 1.04, "O": -1.35}, "charges_of_unlike_sites_e": {"O1": -1.3, "O2": -1.4}, "mean_basin_volumes_Å3": {"Nd": 15.9, "Cu": 12.1, "O": 13.0}}, "structure": {"cell": {"a": 3.957, "c": 12.244}, "sites": [["Nd", "4e", 0, 0, 0.351], ["Cu", "2a", 0, 0, 0], ["O", "4c", 0, 0.5, 0], ["O", "4d", 0, 0.5, 0.25]], "relaxed_in": "r²SCAN+U (U = 3 eV on Cu)", "starting_structure": "a measured one from the Crystallography Open Database"}, "ground_state": {"method": "r²SCAN+U", "program": "our DFT code", "energy_above_hull_meV_per_atom": 0, "magnetic_order_without_4f_moments": "antiferromagnetic"}, "notes_on_the_results": {"notes": ["The remaining notes are on the crystal's structure and ground state.", "Learned potentials relaxed some other structures of this formula and put them higher, and DFT didn't calculate them, so one may still be lower."]}, "run_times": {"this_property": ["Our DFT code, r²SCAN+U single point with Bader charges (14 atoms, 200 k-points, spin-polarised): 20 s on 16 vCPUs (AMD EPYC)."]}}